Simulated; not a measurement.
{"formula": "BaAg(SO4)2", "space_group": "C2/m", "property": "orbital make-up of the electronic states", "method": {"name": "r²SCAN, with Löwdin's projections of the states", "program": "our DFT code", "known_error": "In our tests on 61 crystals, our DFT code and VASP agreed within 0.05 eV on a centre and 1 point on a share nine times in ten, but another choice of orbitals often changes a share by 10 to 60% of itself, and typically moves a centre by 0.1 eV, or by 0.3 for an early metal's d and 0.7 for a metal's p."}, "notes": ["Our DFT code projects the states on free atoms' orbitals, made orthogonal by Löwdin's method, and our own script averages over energy, so counts and shares are approximate.", "A shell's centre is the mean energy of the middle 80% of its filled states, over all its element's atoms, and its marks are the means around their 10% and 90% points. Its count includes its share of the bonds, so a formally empty shell has one too.", "What a shell has below the lowest energy that is counted, as in the 2s bands of N, O and F, is left out, so its count can be short.", "Energies are from the valence-band top, and states are counted down to −12 eV, or −17 for Ba 5p. A shell may have gaps between its marks, so its centre is a mean and needn't be a level. Weight in a distant band can pull a mark far out, and the centre too.", "The shares of the highest filled and the lowest empty state are means over any states that are degenerate with them. Those within 0.3 eV can differ, since a flatter band nearby can outweigh that state.", "The rest of the states lies in shells that aren't named, such as most elements' outer s, or in no orbital, as between the atoms. Most metals' empty p shells aren't projected on, so their neighbours' counts and shares take in part of that weight.", "The empty d shell of Ba is projected on for the shares, and not for the counts.", "The d shell of Ba is wide enough to take in part of the neighbours' states, so its weight in the filled states can be too high.", "These states are calculated without spin–orbit coupling, which would split Ba 5p.", "The remaining notes are on the crystal's structure and ground state.", "r²SCAN can choose the wrong magnetic order, or give one to a crystal that really has none."], "caution": "The crystal's structure or ground state is in some doubt; see the notes after the results.", "structure": {"cell": {"a": 8.626, "b": 5.254, "c": 8.009, "beta": 92.51}, "sites": [["Ag", "2a", 0, 0, 0], ["Ba", "2c", 0, 0, 0.5], ["S", "4i", 0.3878, 0, 0.7776], ["O", "4i", 0.276, 0, 0.9053], ["O", "4i", 0.321, 0, 0.6029], ["O", "8j", 0.0087, 0.2694, 0.2082]], "relaxed_in": "r²SCAN", "starting_structure": "a calculated one, made by putting other elements into a structure from the Materials Project or the Crystallography Open Database and relaxing it with the learned potential PET-OMat"}, "values": {"filled_shells": {"Ag 4d": {"electrons_per_atom": 9.4, "centre_eV": -2.34, "lower_mark_eV": -4.6, "upper_mark_eV": -0.7}, "Ba 5p": {"electrons_per_atom": 6.0, "centre_eV": -10.94, "lower_mark_eV": -11.1, "upper_mark_eV": -9.5}, "S 3p": {"electrons_per_atom": 1.2, "centre_eV": -6.36, "lower_mark_eV": -7.1, "upper_mark_eV": -3.7}, "O 2p": {"electrons_per_atom": 4.9, "centre_eV": -3.22, "lower_mark_eV": -7.1, "upper_mark_eV": -0.7}}, "shares_within_0.3_eV_of_the_valence_band_top_percent": {"O 2p": 63, "Ag 4d": 33, "Ba 5d": 1, "the rest": 4}, "shares_within_0.3_eV_of_the_conduction_band_bottom_percent": {"Ag 4d": 49, "O 2p": 45, "S 3p": 1, "Ba 5d": 1, "the rest": 5}, "shares_of_the_highest_filled_state_percent": {"O 2p": 65, "Ag 4d": 31, "the rest": 3}, "shares_of_the_lowest_empty_state_percent": {"Ag 4d": 50, "O 2p": 43, "S 3p": 1, "Ba 5d": 1, "the rest": 5}}, "ground_state": {"method": "r²SCAN", "program": "our DFT code", "energy_above_hull_meV_per_atom": 43, "magnetic_order": "antiferromagnetic"}, "notes_on_the_results": {"notes": ["The highest energy at which Ba 5p holds most of the states is −10.84 eV, and the next band begins 0.95 eV above that.", "The remaining notes are on the crystal's structure and ground state.", "Without a U, the gap in r²SCAN of a compound with moments on an open d shell can be several times too narrow."]}, "run_times": {"this_property": ["Our DFT code, r²SCAN single point with density of states, 2 runs (24 atoms, 96 k-points, 588-point k-mesh for the density of states, spin-polarised): 1.8 min each on 16 vCPUs (AMD EPYC).", "Of these, the runs added for the analysis of the shells (methods run: r²SCAN) used 29 vCPU-minutes.", "Of these, the runs added for the analysis of the band edges (methods run: r²SCAN) used 28 vCPU-minutes.", "A calculation may also rest on runs that weren't added for it."]}}